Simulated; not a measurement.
{"formula": "La2CoRh", "space_group": "Amm2", "property": "magnetic ground state among collinear orders", "method": {"name": "r²SCAN", "program": "dft", "known_error": "On metals of V to Ni other than oxides and halides in our tests, it told rightly whether a magnet has a net moment or is an antiferromagnet in 82 of 96, made strong magnets' net moments 14% too large on average, and gave moments to 13 of 22 that have no magnetic order. Its competing phases and elements may have used any of our builds. Put on one zero, their energies agreed within 0.13 meV per atom in nine of ten, but about one magnetic run in fifty ended in another state."}, "notes": ["The moments are spins alone, and a site's is that within a sphere whose radius is about 0.4 of its atom's shortest bond.", "r²SCAN puts the magnetic metals Cr, Fe and Co too low in energy beside many of their compounds, so one that has been made can seem unstable, most of all where that element is among its competing phases.", "Plain r²SCAN's moments in the antiferromagnetic metals that we tested were about right where the measured ones are large, but 1 to 2 μB too high where those are about 2 μB or less. Plain r²SCAN also gives moments, small or large, to many metals that have no magnetic order."], "caution": "Some of these results are doubtful; see the notes after them.", "values": {"magnetic_order": "antiferromagnetic", "kind_of_order_is_decided_in_this_method": true, "net_moment_μB_per_formula_unit": 0.0, "site_moments_μB": {"Co": [1.61, -1.61]}, "list_of_orders": [{"order": "spins opposed in half of the Co–Co pairs at 4.02 Å, none at 4.07 Å and all at 6.26 Å", "energy_meV_per_magnetic_atom": -49}, {"order": "the ground state's order (spins opposed in all of the Co–Co pairs at 4.02 Å, none at 4.07 Å and all at 6.26 Å)", "energy_meV_per_magnetic_atom": -48}, {"order": "spins opposed in none of the Co–Co pairs at 4.02 Å, none at 4.07 Å and all at 6.26 Å", "energy_meV_per_magnetic_atom": -43}, {"order": "spins opposed in all of the Co–Co pairs at 4.02 Å, none at 4.07 Å and none at 6.26 Å", "energy_meV_per_magnetic_atom": -2.2}, {"order": "parallel spins", "energy_meV_per_magnetic_atom": 0}]}, "structure": {"cell": {"a": 4.048, "b": 4.042, "c": 11.799}, "sites": [["La", "2a", 0, 0, 0], ["La", "2b", 0.5, 0, 0.2733], ["Co", "2a", 0, 0, 0.7018], ["Rh", "2b", 0.5, 0, 0.5569]], "relaxed_in": "r²SCAN", "starting_structure": "a calculated one from the Alexandria database"}, "ground_state": {"method": "r²SCAN", "program": "dft", "energy_above_hull_meV_per_atom": 133}, "notes_on_the_results": {"notes": ["By their coarse meshes of k-points, the list's energies can be several meV off.", "Spins are opposed in half of the Co–Co pairs at 4.05 Å and in all at 5.72 Å. The spins form alternating (102) layers, 3.3 Å apart.", "This is the lowest state found from eight collinear starts. The list's distances and energies, per Co, are from rougher runs with fewer k-points, on the structure relaxed from parallel spins. With the two compared states relaxed and with the full k-points, this state lies 50 meV per Co below parallel spins. The order that is lowest in the list ends 4.5 meV per Co above this one. The list leaves out further states, from +35 up."]}}